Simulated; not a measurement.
{"formula": "SrSnBr4", "space_group": "P2/m", "property": "relaxed structure and formation energy", "method": {"name": "r²SCAN+rVV10", "program": "dft", "known_error": "On layered crystals in our tests, it missed measured formation enthalpies by 0.08 eV per atom and volumes by 1.9% on average. Its competing phases and elements may have used any of our builds. Put on one zero, their energies agreed within 0.13 meV per atom in nine of ten, but about one magnetic run in fifty ended in another state."}, "notes": ["A learned potential took the relaxation's first steps, and DFT finished it. No distortion of lower symmetry was looked for, except any that an order of spins or orbitals brings, so the crystal may be unstable against one.", "The values with spin–orbit coupling rest on a further run, with no atom moved. All the others leave it out.", "The hull is built from a list of measured and predicted phases of these elements, in the same method. Most of those were relaxed by a learned potential and then loosely by DFT, which in a few left the potential's cell as it was.", "A label such as Br1 counts that element's sites, in the structure's order.", "The gap of a halide in r²SCAN+rVV10 is typically 25 to 35% too narrow, by our tests."], "structure": {"cell": {"a": 6.201, "b": 4.425, "c": 7.695, "beta": 90.26}, "sites": [["Sr", "1a", 0, 0, 0], ["Sn", "1f", 0, 0.5, 0.5], ["Br", "2m", 0.2574, 0, 0.3378], ["Br", "2n", 0.2592, 0.5, 0.8287]], "relaxed_in": "r²SCAN+rVV10", "before_relaxation": {"source": "a calculated one from the Alexandria database", "space_group": "P2/m", "cell": {"a": 6.854, "b": 4.513, "c": 7.8, "beta": 90.36}, "sites": [["Sr", "1a", 0, 0, 0], ["Sn", "1f", 0, 0.5, 0.5], ["Br", "2m", 0.233, 0, 0.339], ["Br", "2n", 0.2339, 0.5, 0.8299]]}}, "values": {"formation_energy_eV_per_atom": -1.572, "energy_above_hull_meV_per_atom": 56, "cohesive_energy_eV_per_atom": 3.46, "band_gap_eV": 2.82, "gap_is_direct": false, "least_direct_gap_eV": 3.12, "density_g_per_cm3": 4.14, "volume_Å3_per_atom": 35.18, "magnetic_order": "none", "formation_energy_with_spin_orbit_eV_per_atom": -1.564, "band_gap_with_spin_orbit_eV": 2.76, "least_direct_gap_with_spin_orbit_eV": 3.04, "dimensions_of_bonding": 2, "is_polar": false, "nearest_neighbours_Å": {"Sn–Br": 2.99, "Sr–Br": 3.04}, "neighbours": {"Sr": "6 Br at 3.04 Å [SrBr₆ octahedron, angles 85 to 95°]", "Sn": "6 Br (2 at 2.99 and 4 at 3.00 Å) [SnBr₆ octahedron, angles 85 to 95°]", "Br1": "2 Sn at 3.00 Å and 1 Sr at 3.04 Å", "Br2": "1 Sn at 2.99 Å and 2 Sr at 3.04 Å"}, "lowest_mixture_of_other_formulas": [{"formula": "SnBr2", "space_group": "Pnma", "share_of_atoms": 0.5, "formation_energy_eV_per_atom": -0.832, "structure_is_from": "the Materials Project"}, {"formula": "SrBr2", "space_group": "P4/n", "share_of_atoms": 0.5, "formation_energy_eV_per_atom": -2.424, "structure_is_from": "the Materials Project"}], "energy_above_that_mixture_meV_per_atom": 56}, "notes_on_the_results": {"notes": ["Through its 6 Br, Sr shares edges with 2 Sr and 4 Sn. Through its 6 Br, Sn shares edges with 4 Sr and 2 Sn.", "The strongest bonds, judged by their lengths, form layers, and the shortest contact between those is Br–Br at 3.90 Å.", "The formation energy is relative to fcc Sr (ferromagnetic in r²SCAN+rVV10, unlike the real metal; the moments lower that metal by about 8 meV per Sr atom), grey Sn and solid Br₂.", "Another structure of this formula, one from Alexandria in space group C2/m, is level with the crystal, and has nearly the same volume.", "No moments survive from a start with parallel spins.", "The band gap is indirect, from the zone-boundary point k = (0.5, 0.5, 0) to a point near k = (0.2, 0, −0.01). The least direct gap lies at the zone-boundary point k = (0, 0, 0.5). Here k is in the reciprocal axes of the conventional cell."]}, "run_times": {"relaxation_and_ground_state": ["The learned potential PET-MAD, first guess at the structure, which DFT may not use (6 atoms): 10 s on 4 vCPUs (AMD EPYC).", "r²SCAN+rVV10 single point, 2 runs (6 atoms): 6 s (32 k-points) and 19 s (48 k-points, spin-polarised) on 4 vCPUs (Intel Xeon).", "r²SCAN+rVV10 relaxation, 2 runs (6 atoms, 48 k-points): 7 s (2 steps) and 18 s (7 steps) on 4 vCPUs (Intel Xeon).", "r²SCAN+rVV10 relaxation (6 atoms, 180 k-points, 2 steps): 7 s on 16 vCPUs (Intel Xeon).", "r²SCAN+rVV10 single point with band energies, 2 runs (6 atoms, 48 k-points): 8 s (bands at 36 k-points) and 10 s (bands at 96 k-points) on 4 vCPUs (Intel Xeon).", "r²SCAN+rVV10+SOC single point with band energies (6 atoms, 32 k-points, bands at 14 k-points): 20 s on 16 vCPUs (Intel Xeon).", "Together these used 12 vCPU-minutes."]}}